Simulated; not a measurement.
{"formula": "InAlP2", "space_group": "P-4m2", "property": "surface energy and band edges", "of": {"face": "(0 0 1)", "termination": "half a plane of In, with P at 1.55 Å beneath it as cut"}, "method": {"name": "r²SCAN on a slab, with HSE06 for the band edges that are marked so", "program": "dft", "known_error": "In our tests on ten faces, ionisation energies were on average 0.4 eV off in HSE06 and 0.8 in r²SCAN, and up to 1.1 and 1.7 too low (MgO), and seven faces' affinities 0.3 and 0.4 eV off on average, and up to 0.9 and 1.2; the surface energy is untested."}, "notes": ["The band edges are the crystal's own, and leave out the face's states in the gap.", "The cut leaves half of one plane on each side, and a face that ends in a whole plane can have very different values.", "The cut breaks 12.4 In–P (2.54 Å) bonds per nm², for the two new faces together.", "The slab is bare and stoichiometric. A learned potential (PET-OMat) chose its cut and starting positions, from which r²SCAN relaxed it, with its middle held. A reconstruction may have been missed.", "The remaining notes are on the crystal's structure and ground state.", "The gap in r²SCAN is typically 20 to 30% too narrow, by our tests."], "caution": "Some of these results are doubtful; see the notes after them.", "structure": {"cell": {"a": 4.017, "c": 5.693}, "sites": [["In", "1a", 0, 0, 0], ["Al", "1c", 0.5, 0.5, 0.5], ["P", "2g", 0, 0.5, 0.2725]], "relaxed_in": "r²SCAN", "starting_structure": "a calculated one, made by putting other elements into a structure from the Materials Project or the Crystallography Open Database and relaxing it with the learned potential PET-OMat", "slab": {"atoms": 32, "thickness_A": 22.8, "surface_cell": {"a": 5.68, "b": 5.68, "gamma": 90.0}}}, "values": {"surface_energy_J_per_m2": 1.13, "ionisation_energy_eV": 4.98, "electron_affinity_eV": 3.06, "ionisation_energy_hse06_eV": 5.16, "electron_affinity_hse06_eV": 2.89, "gap_at_face_eV": 1.32, "empty_surface_states_below_conduction_bottom_eV": 0.59, "tensile_surface_stress_averaged_over_directions_N_per_m": 0.2, "outer_atoms_move_out_from_slab_middle_A": {"In": -1.1}}, "ground_state": {"method": "r²SCAN", "program": "dft", "energy_above_hull_meV_per_atom": 14, "magnetic_order": "none"}, "notes_on_the_results": {"notes": ["Relaxing moves In atoms by up to 1.1 Å, so the values are of a face that has rearranged, and may no longer end as it was cut.", "The remaining notes are on the crystal's structure and ground state.", "Another structure of this formula, one from Alexandria in space group I-42d, lies 14 meV per atom below the crystal."]}, "run_times": {"this_property": ["The learned potential PET-OMat, first guess at the structure, which DFT may not use (4 atoms): 6 s on 4 vCPUs (Intel Xeon).", "The learned potential PET-OMat, screening and relaxations of candidate slabs, 3 runs (at most 128 atoms): from 24 s (1 face) to 3.0 min (12 faces) on 16 vCPUs, summing to 3.9 min.", "r²SCAN single point, 12 runs: from 6 s (8 atoms, 80 k-points) to 36 s (24 atoms, 20 k-points, cell with vacuum) on 4 vCPUs (AMD EPYC), summing to 3.6 min.", "r²SCAN single point (40 atoms, 12 k-points, cell with vacuum): 20 s on 16 vCPUs (AMD EPYC).", "r²SCAN relaxation in a fixed cell, 6 runs (cell with vacuum): from 10 s (16 atoms, 12 k-points, 5 steps) to 21 s (40 atoms, 6 k-points, 6 steps) on 16 vCPUs (AMD EPYC), summing to 85 s.", "r²SCAN single point with band energies, 3 runs (cell with vacuum): from 21 s (32 atoms, 16 k-points, bands at 17 k-points) to 44 s (24 atoms, 20 k-points, bands at 33 k-points) on 16 vCPUs (AMD EPYC), summing to 1.8 min.", "r²SCAN single point with band energies, 2 runs (4 atoms, bands at 1 k-point): 5 s (108 k-points) and 5 s (72 k-points) on 4 vCPUs (AMD EPYC).", "HSE06 single point with band energies (4 atoms, 108 k-points, bands at 2 k-points): 6 s on 16 vCPUs (AMD EPYC).", "HSE06 single point, 3 runs (cell with vacuum): from 93 s (16 atoms, 9 k-points) to 6.4 min (28 atoms, 6 k-points) on 16 vCPUs (AMD EPYC), summing to 9.7 min.", "Together these used 4.9 vCPU-hours.", "These runs were for 3 cuts of its faces together."]}}